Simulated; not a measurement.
{"film": "amorphous In–Ga–Zn oxide (In:Ga:Zn = 2:1:3)", "defect": "an oxygen vacancy", "method": "Plane-wave PAW DFT in VASP 6.6.1, with the potentials In_d, Ga_d_GW, Zn, O and H, at 450 eV, in a periodic amorphous cell of about 72 metal atoms, made self-consistent at the one k-point (¼, ¼, ¼). Each run begins with a rough one in PBEsol, which in a charged cell gives a BRMIX warning, as it starts from neutral atoms. Every run is a single point at a structure that r²SCAN relaxed in our DFT code, in a cell that a learned potential had quenched. A defect's structure is a minimum from a search about one site. It needn't be the lowest there, nor its charge the stable one. The cell has one defect for about 100 O, and a uniform background cancels any charge. Its O are matched to the perfect film's by the least movement, which also names any vacant site, and a distance from the defect is from the nearest of that site and its H. The O K edge is the absorption of X-rays by one O's 1s electron, in the dipole approximation, as the mean of three polarisations. The cell is made self-consistent, without spin, with a whole 1s electron or half of one taken from that O and from the cell, in the meta-GGA r²SCAN or LAK. With that density held, the empty levels are found at four special k-points. A line's energy is its level, plus the cost in total energy of the whole hole in the same functional, plus one constant for each method, which puts crystalline ZnO's highest peak at 537.6 eV, the median of seven published spectra, which span 1.1 eV. Lines are Gaussians, 1 eV wide at half height, and there are no vibrations or excitations of a second electron. Everything is for 528 to 548 eV. The edge is where the cross-section first reaches 0.25 Mb, the mean energy is weighted by it, and a peak is a maximum that stands out by 3% of the highest. An initial-state shift is the depth of r²SCAN's 1s level with no hole, less the mean in the perfect cell. For that, the levels of the half of the atoms that lie furthest from the defect are aligned with the perfect cell's. The O is the hydroxyl's, or at a vacancy the one within 4 Å whose level the vacancy changes most, up or down. It's compared with the O at the same site of the perfect film. A film's spectrum would be the mean over all its O. In, Ga and Zn count as bonded to O within 2.65, 2.35 and 2.5 Å, and to H within 2.45, 2.2 and 2.25, and H to O within 1.3.", "film's_making": "The film is modelled by 7 cubic, periodic and stoichiometric cells of 162 atoms, with no surface and no hydrogen of their own. A learned potential cooled each from a melt, at 10 K/ps from 1,900 to 700 K, at no pressure. 3 more of this film's cells were dropped for beginning to crystallise. r²SCAN relaxed the cells to zero pressure, though a cube keeps a shear stress of about 1 GPa, and aged them: it put a vacancy (neutral, and +2) or a proton at each O, or a hydride beside each metal atom, relaxed, undid that and relaxed again, and kept any form that was over 0.04 eV lower with no O–O or metal–metal bond. A wider search can still find lower ones. A sputtered or ALD film isn't made so, and its structure may differ.", "known_errors": "At three sites in r²SCAN with a whole hole, a 3×3×3 mesh in place of the four k-points changed the cross-section by 1% on average, and moved the edge and peaks by at most 0.1 eV, though a faint peak can come or go. No larger cell was tried, and no second code has repeated a spectrum.", "lab_check": "Six measured peaks of crystalline β-Ga₂O₃, In₂O₃ and Mg(OH)₂ were compared with our nearest ones. On the scale that we had fixed beforehand, from the highest peaks of ZnO and MgO, r²SCAN's with a whole hole were 1.0 eV off on average, or 30% of the peaks' spacing, which misses our bar of 15%. That matched different peaks of MgO, so after seeing the spectra we set the scale here on ZnO alone. On it the miss is 0.5 eV (15%) with a whole hole in either functional, which is no fresh test. Half a hole does as well on the oxides, but gives no separate first peak in the hydroxide. The heights weren't checked, and we found no measured spectrum of a film like these or of a defect.", "series": "O K edges: oxygen vacancies in amorphous In–Ga–Zn oxide (In:Ga:Zn = 2:1:3)", "cell": {"name": "cell 6, site 121", "atoms_with_no_defect": "In24 Ga12 Zn36 O90", "side_Å": 12.56, "film's_density_g/cm³": 6.06}, "charge": "0", "metals_about_the_vacant_site_in_the_perfect_film": "In2Zn", "atoms_within_4_Å_of_the_defect_or_described_below,_by_their_numbers_in_this_cell,_xyz_in_Å": "the vacant site: 0.00 0.00 0.00; Zn 47: -0.81 -0.67 0.71; In 12: 1.12 -1.50 -0.85; O 86: -1.07 1.37 1.18; In 1: -0.48 1.86 -1.03; O 96: 1.45 2.33 -0.31; O 103: -1.14 0.30 -2.51; O 113: -2.67 -0.87 -0.06; Ga 27: -0.01 0.94 2.75; O 89: -0.77 -0.91 2.68; O 104: 2.90 -0.55 0.14; O 138: 1.69 -0.22 -2.50; Ga 31: -2.08 -1.19 -1.85; O 85: 1.22 -2.82 0.96; Zn 70: 2.80 1.18 -1.18; O 151: -0.97 -2.69 -1.86; Zn 69: 1.42 -1.76 2.62; O 156: 1.70 0.15 3.04; O 125: -2.49 2.37 -0.95; In 21: -3.35 1.24 0.56; Zn 41: 3.31 0.28 1.90; Ga 30: 1.97 3.04 1.31; O 77: 0.61 2.87 2.56", "about_this_form": ["In r²SCAN this form's highest filled level lies 0.3 to 0.7 eV under the conduction edge. ", "The perfect film here is a lower form of the cell, to which the search for this defect led."], "O": "atom 86", "is": "the most changed O within 4 Å", "neighbours_(and_how_many_O_each_metal_has)": "Ga at 1.95 Å (5 O), Zn at 2.11 Å (3 O), In at 2.34 Å (5 O), In at 2.36 Å (6 O), In at 2.46 Å (5 O)", "from_the_defect_Å": 2.1, "in_the_perfect_film": "Ga at 1.91 Å (5 O), Zn at 2.07 Å (4 O), Zn at 2.08 Å (5 O), In at 2.31 Å (6 O), In at 2.43 Å (6 O)", "moved_from_there_Å": 1.22, "initial-state_shift_in_r²SCAN_eV": 0.45, "of_which_the_change_from_the_perfect_film_eV": 0.55, "absorption_in_the_perfect_film": {"cross-section_in_Mb_at_every_0.5_eV_from_528_eV": {"r²SCAN, whole hole": "0.00 0.00 0.00 0.00 0.00 0.01 0.04 0.13 0.34 0.63 0.83 0.82 0.65 0.63 0.71 0.73 0.76 0.77 0.74 0.75 0.78 0.77 0.64 0.54 0.59 0.69 0.76 0.72 0.64 0.58 0.54 0.47 0.40 0.38 0.39 0.40 0.38 0.33 0.29 0.27 0.28", "r²SCAN, half a hole": "0.00 0.00 0.00 0.00 0.01 0.04 0.09 0.20 0.38 0.61 0.80 0.79 0.69 0.70 0.76 0.76 0.80 0.84 0.86 0.92 0.97 0.87 0.69 0.62 0.71 0.84 0.87 0.85 0.84 0.82 0.74 0.61 0.52 0.50 0.50 0.48 0.44 0.37 0.33 0.34 0.37", "LAK, whole hole": "0.00 0.00 0.00 0.00 0.00 0.01 0.05 0.15 0.36 0.63 0.80 0.77 0.62 0.61 0.69 0.72 0.74 0.72 0.70 0.72 0.74 0.73 0.61 0.52 0.56 0.67 0.73 0.70 0.62 0.57 0.54 0.47 0.40 0.37 0.39 0.39 0.37 0.32 0.28 0.26 0.28"}, "peaks_in_eV_(and_Mb)": {"r²SCAN, whole hole": "533.2 (0.85), 536.3 (0.77), 538.2 (0.79), 541.1 (0.76)", "r²SCAN, half a hole": "533.2 (0.82), 538.0 (0.97), 540.9 (0.87)", "LAK, whole hole": "533.2 (0.81), 536.1 (0.74), 538.1 (0.74), 541.1 (0.74)"}, "edge_eV": {"r²SCAN, whole hole": 531.83, "r²SCAN, half a hole": 531.67, "LAK, whole hole": 531.78}, "mean_energy_eV": {"r²SCAN, whole hole": 538.83, "r²SCAN, half a hole": 539.09, "LAK, whole hole": 538.83}}, "absorption_with_the_defect": {"cross-section_in_Mb_at_every_0.5_eV_from_528_eV": {"r²SCAN, whole hole": "0.00 0.00 0.00 0.00 0.00 0.02 0.09 0.23 0.50 0.88 1.06 0.91 0.76 0.76 0.75 0.70 0.66 0.61 0.58 0.67 0.74 0.69 0.59 0.55 0.55 0.51 0.49 0.46 0.40 0.38 0.36 0.37 0.40 0.41 0.41 0.44 0.48 0.45 0.39 0.39 0.40", "r²SCAN, half a hole": "0.00 0.00 0.00 0.00 0.03 0.08 0.18 0.36 0.65 0.92 0.98 0.88 0.87 0.92 0.90 0.86 0.78 0.69 0.75 0.87 0.89 0.76 0.70 0.70 0.67 0.65 0.60 0.53 0.48 0.44 0.45 0.48 0.48 0.47 0.48 0.54 0.53 0.47 0.46 0.48 0.43", "LAK, whole hole": "0.00 0.00 0.00 0.00 0.00 0.03 0.10 0.26 0.53 0.88 1.02 0.86 0.74 0.73 0.72 0.68 0.64 0.57 0.54 0.63 0.70 0.65 0.56 0.53 0.52 0.49 0.48 0.46 0.40 0.37 0.35 0.37 0.40 0.40 0.41 0.44 0.47 0.43 0.38 0.39 0.40"}, "peaks_in_eV_(and_Mb)": {"r²SCAN, whole hole": "533.0 (1.06), 538.0 (0.74), 546.0 (0.48)", "r²SCAN, half a hole": "532.8 (0.99), 534.6 (0.92), 537.8 (0.90), 545.7 (0.55)", "LAK, whole hole": "532.9 (1.02), 538.1 (0.70), 546.0 (0.47)"}, "edge_eV": {"r²SCAN, whole hole": 531.54, "r²SCAN, half a hole": 531.24, "LAK, whole hole": 531.48}, "mean_energy_eV": {"r²SCAN, whole hole": 538.55, "r²SCAN, half a hole": 538.57, "LAK, whole hole": 538.54}}, "change_from_the_perfect_film_eV": {"edge": {"r²SCAN, whole hole": -0.29, "r²SCAN, half a hole": -0.43, "LAK, whole hole": -0.29}, "mean energy": {"r²SCAN, whole hole": -0.28, "r²SCAN, half a hole": -0.53, "LAK, whole hole": -0.29}}, "run_times": ["r²SCAN ground state, with core levels and field gradients, in VASP, 2 runs (161 to 162 atoms): 656 to 845 s each on 16 vCPUs (AMD EPYC).", "r²SCAN single point with a core hole, and its absorption at that density, in VASP, 2 runs (161 to 162 atoms): 1,714 to 2,491 s each on 16 vCPUs (AMD EPYC, Intel Xeon).", "r²SCAN single point with half a core hole, and its absorption at that density, in VASP, 2 runs (161 to 162 atoms): 1,497 to 3,221 s each on 16 vCPUs (AMD EPYC, Intel Xeon).", "LAK single point with a core hole, and its absorption at that density, in VASP, 2 runs (161 to 162 atoms): 2,859 to 3,124 s each on 16 vCPUs (AMD EPYC).", "LAK ground state, with core levels and field gradients, in VASP, 2 runs (161 to 162 atoms): 786 to 792 s each on 16 vCPUs (AMD EPYC)."]}